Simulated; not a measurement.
{"formula": "YAg2Zn3", "space_group": "P6/mmm", "property": "surface energy and work function", "of": {"face": "(1 0 -1 1)", "termination": "half a plane of Zn, with Ag at 0.53 Å beneath it as cut"}, "method": {"name": "r²SCAN on a slab", "program": "dft", "known_error": "In our r²SCAN tests, work functions were 0.2 eV too low on average and up to 0.7 (37 faces of 16 crystals), and five elements' mean surface energies within 21% of measurement; compounds' are untested."}, "notes": ["The surface stress is rough: in our test on one face of a metal, it went from 0.8 to 1.9 N/m with the mesh and the thickness.", "The cut leaves half of one plane on each side, and a face that ends in a whole plane can have very different values.", "The slab is bare and stoichiometric. A learned potential (PET-OMat) chose its cut and starting positions, from which r²SCAN relaxed it. A reconstruction may have been missed, and no other thickness was tried."], "values": {"surface_energy_J_per_m2": 1.27, "work_function_eV": 4.1, "tensile_surface_stress_averaged_over_directions_N_per_m": 0.5, "outer_atoms_move_out_from_slab_middle_A": {"Zn": -0.19}}, "structure": {"cell": {"a": 5.294, "c": 4.429}, "sites": [["Y", "1a", 0, 0, 0], ["Ag", "2c", "1/3", "2/3", 0], ["Zn", "3g", 0.5, 0, 0.5]], "relaxed_in": "r²SCAN", "starting_structure": "a calculated one from the Alexandria database", "slab": {"atoms": 60, "thickness_A": 15.9, "surface_cell": {"a": 5.29, "b": 12.75, "gamma": 90.0}}}, "ground_state": {"method": "r²SCAN", "program": "dft", "energy_above_hull_meV_per_atom": 14, "magnetic_order": "none"}, "notes_on_the_results": {"notes": ["The cut breaks 17.8 Ag–Zn (2.69 Å), 17.8 Y–Zn (3.45 Å), 5.9 Ag–Ag (3.06 Å), 5.9 Y–Ag (3.06 Å) and 5.9 Zn–Zn (2.65 Å) bonds per nm², for the two new faces together.", "Another cut of this face gives 1.26 J/m², as the mean of its two sides.", "Another cut of this face gives 1.27 J/m², as the mean of its two sides."]}, "run_times": {"this_property": ["The learned potential PET-OMat, first guess at the structure, which DFT may not use (6 atoms): 9 s on 4 vCPUs (Intel Xeon).", "The learned potential PET-OMat, screening and relaxations of candidate slabs, 4 runs (at most 112 atoms): from 42 s (1 face) to 3.9 min (12 faces) on 16 vCPUs (Intel Xeon), summing to 6.5 min.", "r²SCAN relaxation in a fixed cell, 7 runs (cell with vacuum): from 21 s (18 atoms, 63 k-points, 4 steps) to 4.5 min (60 atoms, 24 k-points, 9 steps) on 16 vCPUs, summing to 8.9 min.", "r²SCAN single point, 11 runs: from 16 s (12 atoms, 990 k-points) to 3.6 min (60 atoms, 48 k-points, cell with vacuum) on 16 vCPUs, summing to 13 min.", "r²SCAN single point, 3 runs (6 atoms): from 12 s (1,815 k-points) to 37 s (2,541 k-points) on 4 vCPUs, summing to 83 s.", "Together these used 7.6 vCPU-hours.", "These runs were for 7 cuts of its faces together."]}}